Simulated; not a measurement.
{"formula": "La2Co2Rh3B4", "space_group": "Fmmm", "property": "Bader charges", "method": {"name": "r²SCAN, with Bader's analysis of the density", "program": "our DFT code", "known_error": "In our tests on over 100 crystals, our DFT code's and VASP's mean charges of an element differed by 0.01 e in the median, and by about 0.3 e at most, in perchlorates, where our DFT code's match a calculation with all the electrons."}, "notes": ["Sites are numbered by element in the order of the structure's list, and are given only where an element's atoms differ by 0.05 e or more.", "A Bader charge is not an oxidation state: in a salt it's usually smaller, and in an alloy it also counts how the atoms share the space.", "Our own script averages the atoms' charges, and gives any maximum of the density on a bond between two like atoms of a non-metal or metalloid to those atoms.", "Electrons between the atoms, as in an electride, count as an atom's unless the density has a maximum there.", "The remaining notes are on the crystal's structure and ground state.", "r²SCAN puts the magnetic metals Cr, Fe and Co too low in energy beside many of their compounds, so one that has been made can seem unstable, most of all where that element is among its competing phases."], "caution": "The crystal's structure or ground state is in some doubt; see the notes after the results.", "values": {"mean_charges_e": {"La": 1.51, "Co": -0.16, "Rh": -0.43, "B": -0.36}, "charges_of_unlike_sites_e": {"Rh1": -0.54, "Rh2": -0.37}, "mean_basin_volumes_Å3": {"La": 19.1, "Co": 11.6, "Rh": 16.0, "B": 9.2}}, "structure": {"cell": {"a": 5.371, "b": 9.936, "c": 10.948}, "sites": [["La", "8i", 0, 0, 0.3537], ["Co", "8f", 0.25, 0.25, 0.25], ["Rh", "4a", 0, 0, 0], ["Rh", "8e", 0.25, 0.25, 0], ["B", "16m", 0, 0.1658, 0.1374]], "relaxed_in": "r²SCAN", "starting_structure": "a calculated one, made by putting other elements into a structure from the Materials Project or the Crystallography Open Database and relaxing it with the learned potential PET-OMat"}, "ground_state": {"method": "r²SCAN", "program": "our DFT code", "energy_above_hull_meV_per_atom": 11, "magnetic_order": "antiferromagnetic", "kind_of_order_is_decided_in_this_method": false}, "notes_on_the_results": {"notes": ["The remaining notes are on the crystal's structure and ground state.", "The magnetic order is undecided, since the lowest states are too close to rank with confidence. DFT often gives a metal weak moments that the real one lacks, so this one's may not be real."]}, "run_times": {"this_property": ["Our DFT code, r²SCAN single point with Bader charges (22 atoms, 384 k-points, spin-polarised): 69 s on 16 vCPUs (AMD EPYC)."]}}